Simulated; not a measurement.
{"formula": "Al2SbAs", "space_group": "I-42d", "property": "surface energy and band edges", "of": {"face": "(1 0 1)", "terminations": ["half a plane of Sb, with Al at 0.66 Å beneath it as cut", "half a plane of Sb, with Al at 0.80 Å beneath it as cut"]}, "method": {"name": "r²SCAN+rVV10 on a slab, with HSE06 for the band edges that are marked so", "program": "dft", "known_error": "In our tests on ten faces, ionisation energies were on average 0.4 eV off in HSE06 and 0.8 in r²SCAN, and up to 1.1 and 1.7 too low (MgO), and seven faces' affinities 0.3 and 0.4 eV off on average, and up to 0.9 and 1.2; the surface energy is untested."}, "notes": ["The band edges are the crystal's own, and leave out the face's states in the gap, which either side may hold.", "The cut leaves half of one plane on each side, and a face that ends in a whole plane can have very different values.", "The cut breaks 7.7 Al–Sb (2.65 Å) and 2.6 Al–As (2.47 Å) bonds per nm², for the two new faces together.", "The slab's two sides differ, so its energy and stress are their means, and any pair of numbers is in the order of the terminations.", "The slab is bare and stoichiometric. A learned potential (PET-OMat) chose its cut and starting positions, from which r²SCAN+rVV10 relaxed it, with its middle held. A reconstruction may have been missed.", "The remaining notes are on the crystal's structure and ground state.", "The gap in r²SCAN+rVV10 is typically 20 to 30% too narrow, by our tests.", "With spin–orbit coupling a gap in r²SCAN+rVV10 is usually too narrow, so it needn't be nearer the real one than the gap without."], "caution": "Some of these results are doubtful; see the notes after them.", "structure": {"cell": {"a": 5.914, "c": 11.784}, "sites": [["Al", "8d", 0.2763, 0.25, 0.125], ["Sb", "4a", 0, 0, 0], ["As", "4b", 0, 0, 0.5]], "relaxed_in": "r²SCAN+rVV10", "starting_structure": "a calculated one from the Alexandria database", "slab": {"atoms": 64, "thickness_A": 21.1, "surface_cell": {"a": 5.91, "b": 13.18, "gamma": 90.0}}}, "values": {"mean_surface_energy_J_per_m2": 1.1, "ionisation_energy_eV": [5.08, 5.5], "electron_affinity_eV": [3.57, 3.99], "ionisation_energy_hse06_eV": [5.21, 5.65], "electron_affinity_hse06_eV": [3.38, 3.83], "filled_surface_states_above_valence_top_eV": 0.53, "empty_surface_states_below_conduction_bottom_eV": 0.59, "mean_tensile_surface_stress_averaged_over_directions_N_per_m": 1.6, "outer_atoms_move_out_from_slab_middle_A": [{"Sb": -0.09}, {"Sb": 0.05}]}, "ground_state": {"method": "r²SCAN+rVV10", "program": "dft", "energy_above_hull_meV_per_atom": 18, "magnetic_order": "none"}, "notes_on_the_results": {"notes": ["Relaxing forms new Al–Al bonds of 2.73 Å.", "It moves Al atoms by up to 1.9 Å, so the values are of a face that has rearranged, and may no longer end as it was cut.", "The slab has a gap of at most 0.4 eV, because its faces have states of their own or charge passes between them. Moments or a larger reconstruction could widen the gap and lower the energy.", "The values leave out spin–orbit coupling, which takes the crystal's gap from 1.52 to 1.38 eV, and can move both band edges.", "Another cut of this face gives 1.18 J/m², as the mean of its two sides.", "Another cut of this face gives 1.22 J/m²."]}, "run_times": {"this_property": ["The learned potential PET-OMat, first guess at the structure, which DFT may not use (8 atoms): 15 s on 4 vCPUs (Intel Xeon).", "The learned potential PET-OMat, screening and relaxations of candidate slabs, 4 runs (at most 128 atoms): from 44 s (1 face) to 3.5 min (13 faces) on 16 vCPUs (Intel Xeon), summing to 6.1 min.", "r²SCAN+rVV10 relaxation in a fixed cell, 10 runs (cell with vacuum): from 15 s (24 atoms, 9 k-points, 4 steps) to 95 s (64 atoms, 8 k-points, 8 steps) on 16 vCPUs (AMD EPYC), summing to 8.9 min.", "r²SCAN+rVV10 single point, 8 runs: from 9 s (8 atoms, 54 k-points) to 37 s (24 atoms, 9 k-points, cell with vacuum) on 4 vCPUs (AMD EPYC), summing to 2.7 min.", "r²SCAN+rVV10 single point, 20 runs: from 13 s (24 atoms, 16 k-points, cell with vacuum) to 4.5 min (64 atoms, 50 k-points, cell with vacuum) on 16 vCPUs (AMD EPYC), summing to 20 min.", "r²SCAN+rVV10 single point with band energies, 5 runs (cell with vacuum): from 38 s (40 atoms, 9 k-points, bands at 20 k-points) to 2.4 min (64 atoms, 15 k-points, bands at 22 k-points) on 16 vCPUs (AMD EPYC), summing to 8.1 min.", "r²SCAN+rVV10 single point with band energies, 2 runs (8 atoms, bands at 1 k-point): 6 s (32 k-points) and 7 s (75 k-points) on 4 vCPUs (AMD EPYC).", "HSE06 single point with band energies (8 atoms, 75 k-points, bands at 2 k-points): 28 s on 16 vCPUs (AMD EPYC).", "HSE06 single point, 5 runs (cell with vacuum): from 2.3 min (24 atoms, 4 k-points) to 88 min (48 atoms, 6 k-points) on 16 vCPUs (AMD EPYC), summing to 2.7 h.", "Together these used 56 vCPU-hours.", "These runs were for 6 cuts of its faces together."]}}